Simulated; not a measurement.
{"formula": "CaCuSn", "space_group": "P-6m2", "property": "optical response and colour of a metal", "method": {"name": "r²SCAN", "program": "dft", "known_error": "In our tests on 21 metals, its reflectance near 633 nm missed the measured one by 4 percentage points in the median, but by 19 to 28 in copper, TiN and AuAl₂, and in an earlier test by 38 in VN."}, "notes": ["The spectrum is that of independent particles, without local fields or spin–orbit coupling. The free electrons' damping isn't calculated, but taken as 0.1 eV. The transitions between bands are smeared by 0.1 eV, and their lifetimes, which would smooth peaks and dips, are left out.", "A reflectance is a flat surface's at normal incidence, and the colour is that of its mirror reflection in daylight. They and ε are means over polarisations. The film is free-standing and has that mean ε, and the sunlight is AM1.5G. The sphere is far smaller than the wavelength, and a value for a range is a mean over photon energy. The dip is the lowest clear local minimum from 390 to 750 nm, and its place is only rough.", "r²SCAN puts the filled d bands of Cu too high, so any transitions from them begin too low, in a true metal by some tenths of an eV.", "The lowest plasmon is taken as the first energy at which ε₁ rises through zero with an ε₂ under 2, or under 5 if that zero is sharp. The strongest peak of energy loss can lie far higher."], "caution": "The crystal's structure or ground state is in some doubt; see the notes after the results.", "values": {"unscreened_plasma_energy_of_free_electrons_eV": 4.95, "least_unscreened_plasma_energy_over_polarisations_eV": 3.58, "polarisation_of_plasmon_and_onset": "along c", "lowest_plasmon_eV": 2.03, "interband_onset_eV": null, "width_of_clear_window_above_plasmon_eV": 0.03, "reflectance_percent": {"450 nm": 55, "550 nm": 48, "633 nm": 58, "650 nm": 62}, "permittivity_at_633_nm": {"ε1": 8.9, "ε2": 25}, "dip_in_reflectance": {"wavelength_nm": 600, "reflectance_percent": 40}, "interband_ε2": {"0.5 eV": 11, "0.75 eV": 13, "1 eV": 1.8, "1.25 eV": 0.71, "1.5 eV": 1.9, "2 eV": 23, "3 eV": 8.4, "5 eV": 6.0}, "colour_CIELAB": {"L*": 75, "a*": -1, "b*": -7, "C*": 7}, "sunlight_absorbed_by_an_opaque_piece_percent": 43, "daylight_through_a_10_nm_film_percent": 21, "width_of_hyperbolic_range_eV": 0.75, "absorption_of_a_small_sphere_in_water_um2_per_um3": {"400 to 700 nm": 21, "700 to 1350 nm": 5.2}, "mean_interband_ε2_from_800_to_2500_nm": 5.6}, "structure": {"cell": {"a": 4.578, "c": 3.745}, "sites": [["Ca", "1a", 0, 0, 0], ["Cu", "1d", "1/3", "2/3", 0.5], ["Sn", "1f", "2/3", "1/3", 0.5]], "relaxed_in": "r²SCAN", "starting_structure": "a calculated one from the Alexandria database"}, "ground_state": {"method": "r²SCAN", "program": "dft", "energy_above_hull_meV_per_atom": 29, "magnetic_order": "none"}, "notes_on_the_results": {"notes": ["The free electrons' plasma energy is 4.95 eV (3.6 across c and 6.9 along c). The plasmon is given for light polarised along c, where the crystal conducts best. With the transitions between bands, the lowest plasmon lies at 2.03 eV, where that polarisation's ε₁ rises through zero and ε₂, with the free electrons' part, is 1.4. By axis, the lowest plasmons are: 1.08 eV across c and 2.03 eV along c.", "Up to 8 eV, the mean ε₂ of the transitions between bands has local peaks of 16 at 0.6 eV, 23 at 2.2 eV and 11 at 4.2 eV. For light polarised along c, the ε₂ of the transitions between bands is already over 1 at 0.3 eV, the lowest energy that is looked at, so no onset is given. But it falls under 1 higher up. Counting only energies below 5 eV, it stays there longest from 0.37 eV, and that stretch ends at 2.06 eV. It stays under 1 from the plasmon up to 2.06 eV, which is a clear window of 0.03 eV, less than the transitions are smeared by.", "At 633 nm, by axis, ε is 14 + 37i across c and −1.8 + 1.3i along c. Depending on the polarisation, it reflects 60% across c and 54% along c, a contrast of 5 points by the unrounded values.", "Between 0.5 and 5 eV, a small sphere of it in water absorbs with its most prominent peak at 1.88 eV, where its cross-section for each volume is 50 μm² per μm³ and ε is −3.5 + 1.4i for the polarisation that absorbs most. By 5 eV that cross-section has risen further, to 79. The sphere's plasmon needs ε₁ near −3.5 and a small ε₂.", "From 1.11 eV to 1.86 eV the crystal is hyperbolic: ε₁ is negative for one polarisation and positive for another, and in both larger in size than ε₂. The loss matters least at 1.38 eV, where ε is 13 + 1.9i across c and −17 + 2.5i along c. Its lower end is set by the positive ε₁, and just beyond it ε is 1.4 + 1.8i across c. Its upper end is set by the positive ε₁, and just beyond it ε is 30 + 32i across c.", "The remaining notes are on the crystal's structure and ground state.", "Another structure of this formula, one from the Materials Project in space group Imm2, lies 25 meV per atom below the crystal."]}, "run_times": {"this_property": ["r²SCAN single point with independent-particle optics (3 atoms, 1,200 k-points, 47 bands, k·p interpolation between the k-points): 61 s on 4 vCPUs (Intel Xeon)."]}}